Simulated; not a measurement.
{"formula": "Ca3GeSe4", "space_group": "Pmm2", "property": "phonon spectrum", "method": {"name": "harmonic phonons by finite displacements in r²SCAN+rVV10", "program": "The DFT code for the forces and phonopy 4.13 for the interpolation, with our own scripts for the force constants and sums", "known_error": "In our tests of r²SCAN on insulators without moments, the highest optical frequency at Γ, without any longitudinal shift, was typically 1.3% from the measured one (91 crystals) and the entropy at 298 K 1.2% (62), with nine in ten within about 6 and 4%, but one soft polar mode was 30% too low."}, "notes": ["The force constants are from frozen waves at 8 distinct wavevectors, on a superlattice that is at least 8 Å across.", "The LO–TO splitting is from Born charges and ε∞ found by perturbation theory with r²SCAN.", "The optical frequencies at Γ are without the shift of the longitudinal modes.", "On a superlattice under 10 Å across the displacements may be off by 5% or more, since it has few of the long waves on which they rest.", "The sums over the modes are given whether or not the crystal survives to each temperature, and leave out anharmonicity and thermal expansion.", "An instability between the calculated wavevectors could be missed, as could a weak one to a uniform strain.", "The Debye temperature is that of a Debye spectrum with the same mean frequency, and can lie far from the usual one, which rests on the sound waves.", "The dispersion's lines are in the reciprocal axes of the conventional cell, and run from Γ up to the wave that doubles the primitive cell. A point with * is interpolated, which is least sure for the lowest branches, and can make a real mode imaginary. At ζ = 0 the longitudinal modes have their shift for that direction. On a superlattice under 10 Å across, a low mode with * can be off by half or more, as one was in our test of HfVGe.", "Wavevectors q are in the reciprocal axes of the conventional cell.", "The remaining notes are on the crystal's structure and ground state.", "The gap in r²SCAN+rVV10 is typically 20 to 30% too narrow, by our tests."], "structure": {"cell": {"a": 4.109, "b": 11.747, "c": 4.18}, "sites": [["Ca", "1a", 0, 0, 0], ["Ca", "2h", 0.5, 0.2519, 0.4945], ["Ge", "1b", 0, 0.5, 0.0365], ["Se", "1c", 0.5, 0, 0.4998], ["Se", "1d", 0.5, 0.5, 0.4382], ["Se", "2g", 0, 0.2538, 0.9961]], "relaxed_in": "r²SCAN+rVV10", "starting_structure": "a calculated one from the Open Quantum Materials Database"}, "values": {"has_imaginary_modes": false, "highest_frequency_cm-1": 257, "optical_frequencies_at_gamma_cm-1": [53, 54, 58, 59, 62, 63, 77, 79, 118, 131, 151, 159, 192, 196, 198, 198, 199, 200, 202, 212, 214], "highest_longitudinal_frequency_at_gamma_cm-1": 256, "frequencies_at_zone_boundary_cm-1": {"q = (0, 1/2, 0)": [30, 32, 33, 33, 62, 65, 66, 67, 77, 78, 78, 130, 140, 142, 158, 193, 196, 197, 198, 200, 200, 202, 240, 245], "q = (0, 0, 1/2)": [52, 62, 78, 86, 98, 123, 128, 129, 129, 132, 140, 157, 160, 162, 163, 164, 165, 167, 169, 200, 207, 233, 249, 254], "q = (0, 1/2, 1/2)": [55, 62, 83, 91, 107, 116, 118, 128, 129, 130, 140, 157, 158, 159, 163, 163, 165, 168, 181, 193, 209, 237, 247, 255], "q = (1/2, 0, 0)": [62, 84, 88, 91, 92, 119, 130, 131, 132, 132, 152, 153, 160, 160, 163, 164, 165, 166, 167, 196, 206, 233, 250, 254], "q = (1/2, 1/2, 0)": [64, 88, 88, 97, 106, 112, 115, 130, 130, 132, 151, 157, 158, 159, 164, 164, 167, 168, 169, 193, 208, 239, 246, 254], "q = (1/2, 0, 1/2)": [66, 77, 78, 78, 82, 96, 98, 106, 109, 111, 114, 123, 123, 136, 145, 173, 188, 204, 205, 205, 209, 210, 213, 213], "q = (1/2, 1/2, 1/2)": [76, 80, 81, 93, 95, 99, 102, 103, 109, 113, 113, 116, 123, 123, 123, 179, 193, 203, 205, 208, 208, 210, 212, 213]}, "dispersion_cm-1": {"(ζ, 0, 0)": {"ζ = 0": [0, 0, 0, 53, 54, 58, 59, 63, 77, 79, 118, 118, 131, 151, 159, 192, 198, 198, 199, 200, 202, 212, 214, 247], "ζ = 1/8*": [28, 30, 47, 49, 60, 68, 70, 86, 88, 94, 115, 116, 141, 150, 157, 170, 193, 195, 196, 199, 207, 224, 225, 246], "ζ = 1/4*": [49, 53, 53, 77, 85, 91, 103, 104, 108, 116, 119, 128, 147, 152, 155, 162, 187, 188, 189, 193, 207, 235, 239, 247], "ζ = 3/8*": [58, 72, 75, 93, 98, 111, 117, 117, 124, 131, 141, 148, 152, 155, 163, 165, 174, 174, 176, 196, 206, 234, 247, 252], "ζ = 1/2": [62, 84, 88, 91, 92, 119, 130, 131, 132, 132, 152, 153, 160, 160, 163, 164, 165, 166, 167, 196, 206, 233, 250, 254]}, "(0, ζ, 0)": {"ζ = 0": [0, 0, 0, 53, 54, 58, 59, 62, 77, 79, 105, 122, 131, 159, 160, 196, 198, 198, 199, 200, 202, 206, 214, 256], "ζ = 1/8*": [8, 9, 19, 50, 51, 60, 61, 62, 77, 79, 103, 122, 132, 158, 159, 196, 198, 198, 199, 200, 202, 202, 219, 255], "ζ = 1/4*": [16, 17, 38, 45, 46, 62, 63, 64, 77, 79, 98, 124, 133, 155, 158, 196, 196, 198, 198, 200, 200, 202, 228, 253], "ζ = 3/8*": [24, 25, 39, 40, 55, 62, 64, 65, 77, 78, 88, 128, 135, 149, 158, 194, 196, 197, 198, 200, 200, 202, 235, 249], "ζ = 1/2": [30, 32, 33, 33, 62, 65, 66, 67, 77, 78, 78, 130, 140, 142, 158, 193, 196, 197, 198, 200, 200, 202, 240, 245]}, "(0, 0, ζ)": {"ζ = 0": [0, 0, 0, 54, 54, 58, 59, 62, 63, 77, 79, 118, 131, 151, 164, 192, 196, 198, 199, 200, 202, 212, 213, 249], "ζ = 1/8*": [23, 24, 43, 48, 54, 68, 69, 81, 87, 88, 95, 116, 130, 150, 165, 172, 193, 194, 195, 197, 207, 223, 225, 250], "ζ = 1/4*": [37, 42, 55, 67, 80, 92, 101, 104, 107, 113, 119, 122, 135, 147, 165, 167, 185, 186, 187, 193, 207, 231, 240, 252], "ζ = 3/8*": [47, 56, 70, 81, 102, 109, 116, 121, 122, 131, 133, 141, 154, 155, 166, 170, 172, 173, 174, 197, 207, 233, 247, 254], "ζ = 1/2": [52, 62, 78, 86, 98, 123, 128, 129, 129, 132, 140, 157, 160, 162, 163, 164, 165, 167, 169, 200, 207, 233, 249, 254]}}, "density_of_states": {"bin_width_cm-1": 20, "percent_of_modes": [0, 1, 5, 9, 10, 13, 12, 10, 8, 10, 12, 6, 4]}, "mean_frequency_cm-1": 143, "mean_frequency_by_element_cm-1": {"Ca": 181, "Ge": 101, "Se": 126}, "debye_temperature_of_the_mean_frequency_K": 275, "widest_gap_cm-1": 0, "zero_point_energy_meV_per_atom": 26.6, "vibrational_free_energy_meV_per_atom": {"50 K": 26, "100 K": 21, "200 K": 0, "298 K": -34, "600 K": -179, "1000 K": -431}, "vibrational_entropy_J_per_K_mol_atoms": {"50 K": 4.3, "100 K": 13.5, "200 K": 27.6, "298 K": 36.9, "600 K": 54.0, "1000 K": 66.6}, "isochoric_heat_capacity_J_per_K_mol_atoms": {"50 K": 8.7, "100 K": 17.5, "200 K": 22.6, "298 K": 23.8, "600 K": 24.7, "1000 K": 24.8}, "isochoric_specific_heat_at_298_K_J_per_g_K": 0.375, "mean_on_site_force_constant_N_per_m": {"Ca": 83, "Ge": 55, "Se": 82}, "rms_displacement_along_one_axis_at_298_K_Å": {"Ca": 0.097, "Ge": 0.139, "Se": 0.097}, "rms_displacement_along_one_axis_at_0_K_Å": {"Ca": 0.051, "Ge": 0.054, "Se": 0.044}, "rms_displacement_by_axis_at_298_K_Å": {"Ca": {"a": 0.095, "b": 0.098, "c": 0.097}, "Ge": {"a": 0.129, "b": 0.167, "c": 0.114}, "Se": {"a": 0.096, "b": 0.098, "c": 0.098}}}, "ground_state": {"method": "r²SCAN+rVV10", "program": "dft", "energy_above_hull_meV_per_atom": 36, "magnetic_order": "none"}, "notes_on_the_results": {"notes": ["The zone's boundary is listed only where a wave doubles the cell. The softest mode there has 66% of its kinetic energy on Se and 33% on Ca, and moves the atoms mostly along c.", "The spectrum has no gap wider than 6 cm⁻¹.", "The remaining notes are on the crystal's structure and ground state.", "The crystal's relaxation began in space group Pm with 8 atoms in the primitive cell, and ended within 0.03 Å of the higher symmetry of space group Pmm2."]}, "run_times": {"this_property": ["r²SCAN+rVV10 single point, 17 runs (8 atoms, 128 k-points): 16 to 29 s each on 4 vCPUs (AMD EPYC), summing to 6.4 min.", "r²SCAN+rVV10 single point, 50 runs (16 atoms, 64 k-points): 8 to 31 s each on 16 vCPUs, summing to 13 min.", "r²SCAN DFPT permittivity and Born charges with their ground state (8 atoms, 120 k-points, 200-point k-mesh for the density and further k-points of its own for the field's response): 50 s on 16 vCPUs (AMD EPYC).", "phonopy, phonon spectrum and thermal properties from given force constants (8 atoms): 2 s on 4 vCPUs (Intel Xeon).", "phonopy, phonon density of states from given force constants (8 atoms): 2 s on 4 vCPUs (Intel Xeon).", "phonopy, phonon dispersion from given force constants (8 atoms): 1 s on 4 vCPUs (Intel Xeon).", "Together these used 4.1 vCPU-hours."]}}